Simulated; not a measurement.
{"material": "amorphous SiO₂/largely crystalline HfO₂ with an oxide layer of 75% Sr and 25% Nb", "family": "dipole layers between amorphous silica and largely crystalline hafnia", "design": {"dopant": "Nb", "codopant": "Sr", "share": 75}, "added_cations_1e14_per_cm2": {"Nb": 1.81, "Sr": 5.44}, "method": "Learned potentials made this structure. NEP89 quenched the two films, and PET-MAD relaxed them, and then, with every mass set to 25 u, melted the middle of the stack at 5000 K, held it at 3200 K for 4.5 ps, cooled it to 1400 K in 9 ps and then to 100 K, and relaxed it. r²SCAN at 500 eV (PAW, Γ point, dipole correction) then relaxed it for up to 12 steps, towards 0.12 eV/Å. Atoms tagged 0 stayed where the potentials put them, and those tagged 2 moved as one body. The undoped stacks' and crystalline oxides' values were calculated beforehand in the DFT code, with the same PAW files. A threshold shift is the vacuum step of a blank, which is the same stack with a layer of HfO₂, less this stack's.", "check_against_measurements": "This method missed its check: for six elements, differences between mean shifts were 0.32 V off, where 0.25 was allowed and predicting no change gives 0.44. That supports a large change's direction, and not its size. The other quantities are unchecked. No measured shift was compared for Nb. Measured with Sr alone, in other stacks: the most negative of five caps of unknown dose (Kirsch et al., Applied Physics Letters, 2008), whose shifts were 0.25 to 0.6 V in size (Sivasubramani et al., VLSI Symposium 2007).", "limits": "There is no silicon channel, gate metal or fixed charge, and the layer was put at the interface by hand. The potentials have no explicit long-range electrostatics. PET-MAD's energies favour large dipoles more than r²SCAN's do, so it probably exaggerates differences between layers. The slab's free faces can set its gap. The melt's height is fixed by an assumed volume for each oxide, which the added thickness mostly repeats.", "note": "This is one small glass. Its step scatters from glass to glass by 0.6 to 1.2 V, depending on the layer, so only the mean of many is a prediction. A state's shares are as the DFT code divides it among the atoms, and another division would give other shares.", "zero_of_the_shifts": "The blank only adds HfO₂ to HfO₂, which should shift nothing, yet its vacuum step lies 0.26 ± 0.05 V from that of the stack with no layer, for an unknown cause. So the zero of these shifts is unsure by about that much, and those from the blank were mostly more negative than the measured ones.", "threshold_shift_of_all_cells_V": {"mean": -0.974, "standard_error": 0.083, "cells": 128, "mean_from_the_stack_with_no_layer": -0.709}, "r2SCAN": {"vacuum_step_hafnia_less_silica_eV": -0.473, "slab_gap_eV": 3.566, "highest_filled_state_shares": {"O": 0.95, "Si": 0.02, "Hf": 0.0, "Sr": 0.02, "Nb": 0.0}, "lowest_empty_state_shares": {"O": 0.36, "Si": 0.01, "Hf": 0.08, "Sr": 0.01, "Nb": 0.56}, "threshold_shift_V": -0.323, "largest_force_left_eV_per_angstrom": 0.113, "dopants": {"Nb": {"effective_coordination_number": 3.8, "oxygen_bond_angstrom": 1.872, "share_of_its_oxygens_on_Si": 0.25, "share_of_its_oxygens_on_Hf": 0.38}, "Sr": {"effective_coordination_number": 5.21, "oxygen_bond_angstrom": 2.506, "share_of_its_oxygens_on_Si": 0.59, "share_of_its_oxygens_on_Hf": 0.44}}, "Si_O_Si_bridges": 41, "oxygens_on_one_Si": 13, "O_O_bonds": 0}, "structure_from_the_learned_potentials": {"cell_angstrom": [10.5, 10.5, 29.0], "elements": "O Si O O Si O O O Si O O O Si Si O O Si O O Si Si Si O O O O O O O Si Si O O Si O Si Si O Si O O O O O O O Si O O Si O Si O Si O Si O O O Si O O O Si O O Si Si O O O O O O Hf O O Hf O Hf O Hf O O Hf O O O O O O Hf O O Hf Hf O O Hf O Hf O O O O O O Hf Hf Hf O Hf O Hf Hf O Hf O O O O Hf O O O Hf Hf O O Hf O O O Hf O O Hf O O O Hf O O O Sr Sr O O Nb Sr O Sr O O O Nb O O Sr O O Sr O", "tags": "1110100111100111100000000110110111001101000010001111101001101001000010112221222212112121221121211111221121111122211211221122122112221211122212211111111111111111111", "positions_angstrom": [[8.36, 7.891, 17.877], [8.155, 2.005, 15.432], [6.042, 6.212, 9.07], [5.727, 4.44, 7.32], [4.986, 7.234, 11.799], [9.86, 3.636, 5.921], [4.069, 10.345, 7.659], [9.17, 8.406, 13.0], [1.635, 3.117, 13.225], [6.809, 3.765, 9.624], [6.462, 7.777, 12.399], [3.89, 1.062, 5.317], [5.192, 7.603, 6.105], [6.834, 1.162, 12.541], [0.976, 4.317, 9.553], [3.232, 5.755, 9.059], [1.622, 5.785, 9.185], [2.062, 2.992, 5.67], [9.553, 6.292, 6.079], [6.739, 4.906, 8.478], [4.602, 10.347, 6.114], [10.162, 10.208, 6.547], [0.714, 2.523, 7.857], [4.682, 3.587, 5.233], [3.867, 2.398, 7.575], [8.578, 3.575, 15.533], [2.981, 2.504, 12.433], [0.279, 1.008, 5.749], [8.656, 2.006, 8.874], [8.92, 9.048, 9.119], [3.622, 2.554, 5.956], [1.036, 6.428, 10.597], [5.195, 1.333, 12.452], [7.618, 8.675, 13.137], [6.201, 0.14, 6.282], [4.479, 6.776, 8.948], [3.076, 9.224, 13.328], [0.424, 1.437, 10.297], [4.22, 1.172, 8.601], [3.609, 1.237, 10.092], [7.399, 4.626, 5.345], [4.439, 8.884, 5.407], [8.222, 4.952, 7.792], [5.248, 6.187, 5.31], [5.886, 1.394, 8.964], [1.017, 6.368, 7.786], [5.783, 4.693, 5.728], [9.318, 7.638, 8.414], [1.146, 4.415, 12.307], [0.336, 4.868, 10.961], [2.955, 10.366, 12.155], [3.689, 1.254, 11.728], [0.516, 2.03, 13.45], [8.778, 4.847, 6.245], [7.249, 10.145, 12.543], [7.301, 9.563, 6.784], [8.658, 9.953, 6.006], [9.324, 5.043, 11.314], [5.023, 5.671, 11.827], [10.303, 7.266, 7.17], [7.383, 1.912, 11.207], [10.142, 0.188, 8.101], [4.367, 7.405, 7.475], [7.203, 2.157, 9.58], [7.586, 9.566, 8.387], [0.325, 8.695, 6.516], [10.347, 1.604, 8.868], [0.586, 2.57, 6.241], [1.577, 8.918, 13.899], [6.732, 8.081, 6.382], [9.28, 9.404, 10.537], [4.53, 7.77, 10.257], [8.463, 9.48, 21.753], [4.964, 6.757, 21.952], [1.464, 8.231, 23.338], [6.78, 8.086, 19.881], [3.206, 1.836, 23.762], [10.21, 0.395, 22.232], [4.957, 4.228, 21.755], [10.21, 5.644, 22.239], [4.913, 5.376, 18.097], [4.966, 8.231, 23.342], [4.825, 2.537, 17.978], [3.153, 2.88, 19.803], [6.712, 0.393, 22.239], [3.211, 5.426, 20.088], [6.709, 1.833, 23.767], [1.088, 2.507, 18.305], [10.214, 9.526, 23.705], [1.462, 6.757, 21.95], [9.71, 6.48, 15.717], [8.316, 4.121, 19.558], [1.46, 1.507, 21.946], [5.011, 0.039, 18.113], [8.458, 2.98, 23.343], [1.342, 9.199, 19.734], [1.335, 10.266, 18.007], [5.941, 4.286, 14.897], [6.685, 1.385, 18.408], [6.691, 5.404, 20.099], [1.458, 2.979, 23.339], [6.717, 9.527, 23.715], [2.807, 0.969, 16.423], [6.875, 1.541, 16.325], [3.213, 7.087, 23.762], [9.54, 1.354, 16.046], [10.178, 4.864, 19.993], [4.882, 3.973, 19.572], [10.07, 1.035, 18.006], [3.292, 6.66, 18.226], [10.21, 1.832, 23.763], [3.211, 5.644, 22.237], [8.462, 6.758, 21.951], [3.169, 1.346, 18.378], [1.552, 4.17, 19.556], [8.46, 1.51, 21.95], [1.947, 9.63, 15.958], [7.893, 5.025, 17.806], [3.216, 9.529, 23.713], [10.215, 7.085, 23.766], [10.2, 0.193, 20.04], [8.522, 9.138, 19.657], [4.969, 9.478, 21.757], [4.962, 1.506, 21.953], [6.752, 6.815, 16.263], [8.464, 8.231, 23.34], [6.711, 5.642, 22.24], [8.747, 2.43, 18.581], [5.054, 7.871, 18.111], [3.211, 0.393, 22.236], [6.701, 4.275, 23.716], [1.468, 9.478, 21.752], [3.045, 8.084, 19.641], [4.958, 2.981, 23.341], [6.653, 0.131, 20.108], [10.258, 8.089, 19.725], [4.991, 9.234, 19.66], [8.452, 4.23, 21.758], [6.715, 7.083, 23.767], [1.458, 4.228, 21.756], [6.674, 6.616, 18.374], [10.203, 4.275, 23.712], [3.206, 4.278, 23.713], [10.375, 9.168, 16.077], [7.066, 4.598, 12.083], [0.044, 6.64, 13.257], [2.192, 3.74, 14.618], [6.599, 2.882, 19.785], [8.908, 8.061, 16.072], [5.446, 9.059, 16.072], [8.038, 5.792, 13.902], [0.444, 3.966, 16.21], [8.31, 10.439, 18.115], [3.214, 0.117, 20.055], [7.549, 1.847, 13.847], [7.391, 5.169, 15.464], [3.866, 7.941, 12.782], [2.74, 8.047, 16.761], [4.295, 2.549, 15.146], [3.74, 9.853, 14.661], [1.82, 5.284, 17.899], [0.044, 0.06, 12.214], [7.52, 8.835, 14.816]]}, "structure_after_r2SCAN": {"cell_angstrom": [10.5, 10.5, 29.0], "elements": "O Si O O Si O O O Si O O O Si Si O O Si O O Si Si Si O O O O O O O Si Si O O Si O Si Si O Si O O O O O O O Si O O Si O Si O Si O Si O O O Si O O O Si O O Si Si O O O O O O Hf O O Hf O Hf O Hf O O Hf O O O O O O Hf O O Hf Hf O O Hf O Hf O O O O O O Hf Hf Hf O Hf O Hf Hf O Hf O O O O Hf O O O Hf Hf O O Hf O O O Hf O O Hf O O O Hf O O O Sr Sr O O Nb Sr O Sr O O O Nb O O Sr O O Sr O", "tags": "1110100111100111100000000110110111001101000010001111101001101001000010112221222212112121221121211111221121111122211211221122122112221211122212211111111111111111111", "positions_angstrom": [[7.478, 7.7, 17.652], [7.607, 1.9, 15.335], [6.032, 6.19, 9.142], [5.727, 4.44, 7.32], [4.545, 7.274, 11.773], [9.86, 3.636, 5.921], [4.069, 10.345, 7.659], [8.594, 8.383, 13.331], [1.47, 3.285, 13.084], [6.78, 3.743, 9.592], [6.052, 7.646, 12.388], [3.89, 1.062, 5.317], [5.192, 7.603, 6.105], [6.477, 1.091, 12.408], [0.867, 4.398, 9.577], [3.24, 5.725, 9.019], [1.632, 5.801, 9.18], [2.062, 2.992, 5.67], [9.553, 6.292, 6.079], [6.739, 4.906, 8.478], [4.602, 10.347, 6.114], [10.162, 10.208, 6.547], [0.714, 2.523, 7.857], [4.682, 3.587, 5.233], [3.867, 2.398, 7.575], [8.177, 3.416, 15.455], [2.664, 2.619, 12.15], [0.279, 1.008, 5.749], [8.63, 1.988, 8.878], [8.878, 8.999, 9.157], [3.622, 2.554, 5.956], [1.023, 6.557, 10.512], [4.859, 1.334, 12.329], [7.05, 8.692, 13.144], [6.201, 0.14, 6.282], [4.479, 6.776, 8.948], [2.548, 9.342, 13.198], [0.349, 1.425, 10.322], [4.22, 1.172, 8.601], [3.454, 1.216, 9.987], [7.399, 4.626, 5.345], [4.439, 8.884, 5.407], [8.222, 4.952, 7.792], [5.248, 6.187, 5.31], [5.854, 1.375, 8.961], [1.017, 6.368, 7.786], [5.783, 4.693, 5.728], [9.318, 7.638, 8.414], [0.882, 4.608, 12.293], [0.179, 5.107, 10.902], [2.533, 10.471, 12.028], [3.36, 1.3, 11.6], [0.292, 2.25, 13.422], [8.778, 4.847, 6.245], [6.803, 10.043, 12.263], [7.301, 9.563, 6.784], [8.658, 9.953, 6.006], [9.147, 5.337, 11.18], [4.46, 5.715, 11.77], [10.303, 7.266, 7.17], [7.225, 1.866, 11.184], [10.142, 0.188, 8.101], [4.367, 7.405, 7.475], [7.17, 2.138, 9.563], [7.586, 9.566, 8.387], [0.325, 8.695, 6.516], [10.347, 1.604, 8.868], [0.586, 2.57, 6.241], [1.016, 8.983, 13.648], [6.732, 8.081, 6.382], [9.183, 9.282, 10.614], [4.375, 7.832, 10.194], [7.588, 9.232, 21.487], [4.088, 6.509, 21.686], [0.589, 7.983, 23.072], [5.904, 7.837, 19.629], [2.33, 1.587, 23.496], [9.335, 0.147, 21.966], [4.082, 3.98, 21.49], [9.335, 5.396, 21.973], [4.072, 5.118, 17.788], [4.091, 7.982, 23.076], [4.022, 2.296, 17.748], [2.326, 2.679, 19.559], [5.836, 0.145, 21.973], [2.357, 5.217, 19.8], [5.834, 1.585, 23.501], [0.243, 2.25, 18.208], [9.338, 9.278, 23.439], [0.586, 6.508, 21.684], [8.925, 6.478, 15.684], [7.485, 3.896, 19.309], [0.585, 1.259, 21.68], [4.147, -0.213, 17.801], [7.582, 2.732, 23.077], [0.5, 8.924, 19.494], [0.62, 10.072, 17.821], [5.616, 4.037, 14.579], [5.861, 1.158, 18.173], [5.827, 5.168, 19.819], [0.583, 2.731, 23.073], [5.842, 9.278, 23.449], [1.822, 1.042, 16.223], [6.253, 1.57, 16.168], [2.338, 6.839, 23.496], [8.931, 1.111, 15.878], [9.326, 4.677, 19.757], [4.055, 3.76, 19.31], [9.268, 0.797, 17.891], [2.447, 6.388, 17.913], [9.335, 1.584, 23.497], [2.336, 5.396, 21.971], [7.587, 6.509, 21.685], [2.318, 1.149, 18.194], [0.687, 3.972, 19.286], [7.585, 1.262, 21.684], [1.21, 9.573, 15.779], [7.086, 4.796, 17.553], [2.34, 9.281, 23.447], [9.34, 6.836, 23.5], [9.344, -0.075, 19.804], [7.637, 8.89, 19.396], [4.094, 9.229, 21.491], [4.086, 1.258, 21.687], [6.015, 6.57, 15.96], [7.589, 7.982, 23.074], [5.836, 5.394, 21.974], [7.937, 2.174, 18.426], [4.209, 7.594, 17.855], [2.336, 0.145, 21.97], [5.826, 4.027, 23.45], [0.592, 9.23, 21.486], [2.173, 7.828, 19.316], [4.082, 2.733, 23.075], [5.798, -0.121, 19.831], [9.396, 7.857, 19.441], [4.127, 8.993, 19.367], [7.577, 3.981, 21.492], [5.84, 6.835, 23.501], [0.583, 3.98, 21.49], [5.85, 6.383, 18.09], [9.328, 4.027, 23.447], [2.331, 4.03, 23.448], [9.695, 9.068, 15.923], [6.642, 4.824, 11.878], [-0.472, 6.594, 13.372], [2.105, 3.787, 14.475], [5.764, 2.653, 19.536], [8.15, 8.064, 15.898], [4.501, 8.487, 15.703], [7.724, 5.582, 13.747], [0.185, 3.146, 15.789], [7.494, 10.206, 17.838], [2.381, -0.135, 19.826], [7.199, 1.627, 13.748], [6.956, 4.995, 15.287], [3.489, 8.104, 12.747], [1.985, 7.885, 16.424], [3.931, 2.342, 15.16], [3.072, 9.994, 14.583], [1.019, 4.98, 17.58], [-0.433, 0.266, 12.269], [6.662, 8.922, 14.738]]}, "run_times": ["melt and quench of 2 cells with the learned potential PET-MAD, 64 runs (163 atoms): 3,030 to 8,620 s each on 4 vCPUs (AMD EPYC, Intel Xeon).", "r²SCAN relaxation, 128 runs (163 atoms): 146 to 1,236 s each on 16 vCPUs (AMD EPYC, Intel Xeon).", "HSE06 single point, 4 runs (163 atoms): 432 to 804 s each on 16 vCPUs (AMD EPYC)."]}